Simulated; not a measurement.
{"fragment": "SiBrCl3", "formula": "SiBrCl3", "face": "HfSi(210)", "about": "Part of a network of reactions for the thermal atomic layer deposition of HfSi on itself. The slab was cut from the crystal at rev-vdW-DF2's lattice (a = 6.878, b = 3.778, c = 5.234 Å), and is 6.0 Å thick, with its lowest 42% of atoms held and Si outermost. In rev-vdW-DF2 it had the lowest surface energy of 39 endings of 9 low-index faces that aren't polar, each in its smallest cell, at chemical potentials midway between those of the film's equilibria with its two neighbouring solids. In rev-vdW-DF2's tests of this slab with Cl, CO and an adatom, a finer k-mesh than the energies' moved an energy of adsorption by up to 0.004 eV (0.2%), a wider cell (where the site was the same) by 0.009 eV (0.5%), and more held layers by 0.07 eV (4.1%), where the percentages are of those energies' mean size.", "method": "Plane-wave PAW DFT. rev-vdW-DF2 made the structures and vibrations, from starts that learned potentials proposed, and r²SCAN+rVV10, optB88-vdW and RPBE are single points on those structures. optB88-vdW is close kin to rev-vdW-DF2, so their agreement shows little, and RPBE has no dispersion, so it binds large fragments too weakly. A star marks what is adsorbed. Each fragment is alone in its cell on a clean face, where a film that grows is crowded and rough. Energies are electronic, with no zero-point energy unless they say so. The slab is Hf24Si24, with its lowest 20 atoms held, in a cell of 1.07 nm² by 25 Å, with a dipole correction. Its k-mesh is 2×2 shifted for structures and 3×3 for energies, which are extrapolated from a Gaussian smearing of 0.2 eV. Each energy had a search for lower electronic states. rev-vdW-DF2's also tested for a magnet, and the other methods have spin only where it found one. Free molecules and solids were relaxed in rev-vdW-DF2 too, in cells and meshes of their own, and each method has one cutoff for them and the slab. Atoms count as bonded within 1.22 times the sum of their covalent radii plus 0.1 Å, and hollows of different stacking aren't told apart. Wavenumbers are with the slab held still, so by the reduced mass the stretch of a bond to one of its atoms is too low, by up to about half where that atom is much the lighter.", "search": "The learned potential PET-MAD relaxed 112 starts, which were made by bringing the free molecule down onto the face, so a form that lies behind a barrier isn't among them. It then tried 96 changes to the lowest. Another learned potential relaxed 144 more starts. DFT relaxed 5 of the proposed structures.", "known_errors": ["Against 9 binding energies of H, O and small molecules on Ru, Rh and Ir, derived from measurements, the mean absolute error was 0.33 eV (29% of the mean size) in rev-vdW-DF2, 0.49 (43%) in r²SCAN+rVV10, 0.33 (29%) in optB88-vdW and 0.29 (25%) in RPBE. In rev-vdW-DF2, all of them were too strong. RPBE's error is mostly that of NH₃ and two alkanes, which it binds too weakly or not at all. In rev-vdW-DF2, 7 differences between them of over 0.2 eV (0.61 on average) were 25% off, and 100% had the right sign. So rev-vdW-DF2 missed our pass mark (0.2 eV and 25%, with differences under 50% off and 85% right in sign). Trends between faces are barely tested. No measured case had a halogen, a precursor or a large ligand, or was on Mo or a compound.", "A random 75 early fragments were searched again, about three times as hard and from another seed. In rev-vdW-DF2 that found a state over 0.1 eV lower (3% of a mean formation energy) in 6 of them, by at most 0.8 eV. The larger ones among them had had about 50 to 65 starts on PET-MAD, where later ones have 112."], "adsorption_energy_eV": {"reaction": "SiBrCl3(g) → SiBrCl3*", "rev-vdW-DF2": -0.75, "r²SCAN+rVV10": -0.78, "optB88-vdW": -0.84, "RPBE": 0.1, "range": "0.94 eV, 152% of their mean size (0.09 eV without RPBE)", "signs": "differ, but only by RPBE's"}, "formation_energy_eV": {"reaction": "3 HCl(g) + SiH4(g) + HBr(g) → SiBrCl3* + 4 H2(g)", "rev-vdW-DF2": -3.86, "r²SCAN+rVV10": -4.04, "optB88-vdW": -4.05, "RPBE": -2.61, "range": "1.44 eV, 40% of their mean size (0.19 eV without RPBE)", "signs": "agree"}, "desorption": {"about": "Whole, by detailed balance with an ideal gas, assuming that every collision sticks with no barrier, on 15 sites a nm². It may react sooner. The adsorbate's atoms vibrate harmonically on a rigid slab, with imaginary modes and those under 50 cm⁻¹ raised to that, which understates the entropy of what is loosely bound.", "°C": [200, 300, 400], "rev-vdW-DF2_zero_point_change_on_adsorbing_eV": 0.01, "free_energy_of_adsorption_at_10_Pa_eV": {"rev-vdW-DF2": [0.51, 0.76, 1.01], "r²SCAN+rVV10": [0.49, 0.73, 0.98], "optB88-vdW": [0.42, 0.67, 0.92]}, "log10_rate_constant_per_s": {"rev-vdW-DF2": [9.2, 10.4, 11.2], "r²SCAN+rVV10": [8.9, 10.2, 11.0], "optB88-vdW": [8.3, 9.6, 10.5], "range": [0.9, 0.8, 0.7]}, "unbound_at_this_structure_or_too_weakly_bound_for_a_rate_in": ["RPBE"]}, "in_rev-vdW-DF2": {"bonded": "Br to 1 Hf", "bonds_to_the_slab_Å": {"Br5–Hf(s)": [2.88]}, "own_bonds_Å": {"Cl1–Si2": 2.04, "Si2–Cl3": 2.03, "Si2–Cl4": 2.04, "Si2–Br5": 2.27}, "bader_charge_e": -0.12, "bader_charges_e": {"Cl1": -0.75, "Si2": 2.7, "Cl3": -0.72, "Cl4": -0.71, "Br5": -0.64}, "work_function_eV": {"clean": 4.4, "with_it": 4.03}, "d_band_centre_of_the_bonded_atoms_when_clean_eV": 1.36, "largest_move_of_a_slab_atom_Å": 0.06, "wavenumbers_cm-1": "18 25 26 39 47 72 119 131 160 182 186 306 481 576 584", "poses_and_their_eV_above_it_on_the_structures_mesh": [["Br to 1 Hf", 0.0], ["Br to 1 Hf", 0.03], ["Br to 1 Hf", 0.07], ["Cl to 1 Hf", 0.08]], "structure_Å": "Cl1 0.00 0.00 2.66; Si2 -1.33 1.22 3.60; Cl3 -0.60 3.12 3.75; Cl4 -1.74 0.49 5.46; Br5 -3.30 1.23 2.46; Hf(s) -2.97 1.54 -0.38"}, "run_times": ["a search for a fragment's poses with the learned potential PET-MAD (53 atoms): 290 s on 16 vCPUs (AMD EPYC).", "relaxations with a learned potential, and not DFT (53 atoms): 16 s on one shared H100.", "rev-vdW-DF2 relaxation of a slab, 6 runs (48 to 53 atoms): 53 to 132 s each on 16 vCPUs (AMD EPYC, Intel Xeon).", "rev-vdW-DF2 single point on a slab, with a search for lower electronic states, 3 runs (48 to 53 atoms): 46 to 207 s each on 16 vCPUs (AMD EPYC).", "r²SCAN+rVV10 single point on a slab, with a search for lower electronic states, 2 runs (48 to 53 atoms): 94 to 245 s each on 16 vCPUs (AMD EPYC, Intel Xeon).", "optB88-vdW single point on a slab, with a search for lower electronic states, 2 runs (48 to 53 atoms): 43 to 55 s each on 16 vCPUs (AMD EPYC, Intel Xeon).", "RPBE single point on a slab, with a search for lower electronic states, 2 runs (48 to 53 atoms): 33 to 38 s each on 16 vCPUs (AMD EPYC).", "rev-vdW-DF2 force constants of an adsorbate by finite differences in the DFT code (53 atoms): 409 s on 16 vCPUs (AMD EPYC)."]}